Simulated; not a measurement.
{"formula": "TlPbInCl6", "space_group": "P312", "property": "electric field gradients and quadrupole couplings", "method": {"name": "r²SCAN+rVV10", "program": "dft", "known_error": "In our tests on 74 crystals, 83 quadrupole couplings of various elements lay typically 10% from the measured ones, and within 25% four times in five, though small ones can be far off."}, "notes": ["The gradients are for atoms at rest. Vzz is the tensor's principal value of largest size. A coupling is the size of eQVzz/h, for the isotope's tabulated quadrupole moment Q (Stone, IAEA, INDC(NDS)-0833, 2021).", "Spin–orbit coupling is left out, which can move the gradients at and beside Tl, Pb and In. In our tests it moved some heavy elements' by next to nothing, and Bi's in Bi₂Se₃ by over half.", "We haven't compared a gradient at Tl and Pb with measurement, so the known error doesn't cover it.", "The remaining notes are on the crystal's structure and ground state.", "Without spin–orbit coupling, the gap in r²SCAN+rVV10 of a halide of Tl or Pb is typically about 10% too narrow.", "With spin–orbit coupling a gap in r²SCAN+rVV10 is usually too narrow, so it needn't be nearer the real one than the gap without."], "caution": "Some of these results are doubtful; see the notes after them.", "structure": {"cell": {"a": 7.129, "c": 6.45}, "sites": [["Tl", "1a", 0, 0, 0], ["Pb", "1d", "1/3", "2/3", 0.5], ["In", "1f", "2/3", "1/3", 0.5], ["Cl", "6l", 0.387, 0.0376, 0.7303]], "relaxed_in": "r²SCAN+rVV10", "starting_structure": "a calculated one from the Alexandria database"}, "values": {"sites": {"Tl": {"Vzz_1e21_V_per_m2": 0.11, "asymmetry": 0.0}, "Pb": {"Vzz_1e21_V_per_m2": 7.59, "asymmetry": 0.0}, "In": {"Vzz_1e21_V_per_m2": -0.174, "asymmetry": 0.0, "isotope": "115In", "quadrupole_coupling_size_MHz": 3.25, "highest_NQR_line_MHz": 0.541}, "Cl": {"Vzz_1e21_V_per_m2": 9.99, "asymmetry": 0.81, "Vzz_axis": "towards a neighbouring In", "isotope": "35Cl", "quadrupole_coupling_size_MHz": 19.7, "highest_NQR_line_MHz": 10.9}}}, "ground_state": {"method": "r²SCAN+rVV10", "program": "dft", "energy_above_hull_meV_per_atom": 51, "magnetic_order": "none"}, "notes_on_the_results": {"notes": ["By Löwdin's projections, Cl's p orbital along the axis of Vzz holds 1.70 electrons, and the two across it 1.87 each on average. These counts move charge from anions to cations, so they compare only between sites with like neighbours, and to about 0.03 electron. In our tests an imbalance of under 0.2 electron followed the gradient poorly.", "Where the asymmetry is near 1, Vzz's sign and axis say little."]}, "run_times": {"this_property": ["r²SCAN+rVV10 single point with electric field gradients (9 atoms, 150 k-points): 23 s on 4 vCPUs (Intel Xeon).", "r²SCAN+rVV10 single point (9 atoms, 150 k-points): 32 s on 4 vCPUs (Intel Xeon).", "Together these used 3.7 vCPU-minutes."]}}